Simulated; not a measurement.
{"material": "Be on 6H-SiC(0001)", "family": "contacts to silicon carbide", "design": {"semiconductor": "6H-SiC", "face": "(0001)", "contact": "Be"}, "name": "Be on 6H-SiC(0001)", "semiconductor": "6H-SiC", "semiconductor_face": "(0001)", "contact": "Be", "contact_structure": "hcp", "contact_space_group": "P6_3/mmc", "spin": "none, so any magnetic order is left out", "terminating_element": null, "segregated_element": null, "method": "Periodic cells of alternating semiconductor and contact, each with two interfaces and its own orientation of the contact, which takes the strain. The learned potential PET-MAD chose each cell's endings and arrangement. Our DFT code then relaxed all but the semiconductor's middle in r²SCAN (PAW, 480 eV). A barrier joins r²SCAN's Fermi level to the bulk's HSE06 band edges through the electrostatic potential in that middle, with spin–orbit coupling in the valence edge. It is the named face's, and the interface energy is the mean of that face's and the opposite one's. The interface energy is against the bulk semiconductor and the strained contact, whose strain energy is the learned potential's, at the chemical potentials given, which are in the middle of any range that is left free, and against the pure element for any added atoms. That with no reservoir has each cell at the potentials that favour it least, of those that the two crystals allow. A relaxation has settled once its forces are under 0.12 eV/Å and the next step promises under 0.03 eV, or once they are under 0.35 eV/Å and two steps have gained under 0.03 eV.", "check_against_measurements": {"summary": "This method failed its comparison with measurements on such contacts. Against 8 published barriers of cleanly laid or reacted contacts on bare 6H-SiC, it was 0.39 eV off (root mean square), and 0.18 eV too high on average. Seven more, on oxygen-covered 3C-SiC, were 0.71 eV too low. Over all 15, the difference between two contacts was 0.51 eV off, which is worse than the 0.41 eV of predicting none, and had the right sign in only 12 of 23 pairs that differ by 0.2 eV or more. Most compounds, and interface energies, are unchecked. The calculated gaps are 0.11 to 0.14 eV under the measured ones in Hara's thesis (Kyoto University). So these values are this method's, and aren't known to be a real contact's.", "properties": {}}, "notes": ["on this polar face the barrier is rough, as the potential's slope in the semiconductor's middle is followed in a straight line to the face", "every interface is clean and at 0 K; the search lets the outer 3 to 4 Å of each crystal mix, which for a reactive metal can take up most or all of the contact, as that may be only 11 Å thick", "the search is short and can miss the lowest arrangement, and the barriers have no image lowering or band bending", "the k-mesh is shifted to leave out the zone's centre, so states at a band's very edge aren't sampled; a negative barrier means that the Fermi level lies in the band, and its size is rough", "VASP supplied the band edges' small steps from the k-mesh to the true extrema, and the spin–orbit shift", "the search could add or remove outer atoms, so the element that meets the contact needn't be the one that usually ends this face"], "electron_barrier_eV": 0.36, "hole_barrier_eV": 2.55, "hse06_band_gap_eV": 2.91, "interface_energy_J_per_m2": 2.13, "interface_energy_with_no_reservoir_J_per_m2": 2.51, "values_are": "means over the cells", "cells_without_a_result": 0, "barrier_standard_error_eV": 0.16, "barrier_standard_error_is": "from the 0.27 eV by which such a contact's cells usually scatter", "chemical_potentials_against_the_elements_eV": {"Si": -0.36, "C": -0.36, "Be": 0.0}, "cells": [{"contact_face": "(0001)", "contact_strains_percent": [-0.3, -0.3], "area_angstrom2": 57.4, "formula": "C71Be113Si63", "electron_barrier_eV": 0.45, "hole_barrier_eV": 2.46, "interface_energy_J_per_m2": 1.94, "rough_electron_barrier_at_the_opposite_face_eV": 1.34, "k_mesh": [4, 4, 1], "largest_force_eV_per_angstrom": 0.058, "relaxation_settled": true, "thickest_mixed_layer_angstrom": 1.5, "contact_atoms": 113, "contact_atoms_over_3.6_angstrom_from_the_semiconductors": 69, "structure_from_the_learned_potential": {"lattice_angstrom": [[-1.538, 7.993, 0.0], [-6.153, -5.329, 0.0], [0.352, 3.772, 40.087]], "species": ["Be", "Be", "Be", "Be", "Be", "Be", "Be", "Be", "Be", "Be", "Be", "Be", "Be", "C", "Be", "Be", "Be", "Be", "Be", "Be", "Be", "Be", "C", "C", "C", "C", "C", "C", "C", "Si", "Si", "Si", "Si", "Si", "Si", "Si", "C", "C", "C", "C", "C", "C", "C", "Si", "Si", "Si", "Si", "Si", "Si", "Si", "C", "C", "C", "C", "C", "C", "C", "Si", "Si", "Si", "Si", "Si", "Si", "Si", "C", "C", "C", "C", "C", "C", "C", "Si", "Si", "Si", "Si", "Si", "Si", "Si", "C", "C", "C", "C", "C", "C", "C", "Si", "Si", "Si", "Si", "Si", "Si", "Si", "C", "C", "C", "C", "C", "C", "C", "Si", "Si", "Si", "Si", "Si", "Si", "Si", "C", "C", "C", "C", "C", "C", "C", "Si", "Si", "Si", "Si", "Si", "Si", "Si", "C", "C", "C", "C", "C", "C", "C", "Si", "Si", "Si", "Si", "Si", "Si", "Si", "C", "C", "C", "C", "C", "C", "C", "Si", "Si", "Si", "Si", "Si", "Si", "Si", "Be", "Be", "Be", "C", "Be", "Be", "C", "C", "C", "C", "C", "C", "Be", "Be", "Be", "Be", "Be", "Be", "Be", "Be", "Be", "Be", "Be", "Be", "Be", "Be", "Be", "Be", "Be", "Be", "Be", "Be", "Be", "Be", "Be", "Be", "Be", "Be", "Be", "Be", "Be", "Be", "Be", "Be", "Be", "Be", "Be", "Be", "Be", "Be", "Be", "Be", "Be", "Be", "Be", "Be", "Be", "Be", "Be", "Be", "Be", "Be", "Be", "Be", "Be", "Be", "Be", "Be", "Be", "Be", "Be", "Be", "Be", "Be", "Be", "Be", "Be", "Be", "Be", "Be", "Be", "Be", "Be", "Be", "Be", "Be", "Be", "Be", "Be", "Be", "Be", "Be", "Be", "Be", "Be", "Be", "Be", "Be", "Be"], "cartesian_positions_angstrom": [[-3.214, 3.766, -14.054], [-5.359, 4.034, -13.95], [-4.083, 5.757, -13.92], [-1.897, 5.458, -13.9], [-1.027, 3.483, -13.889], [-6.671, 2.124, -13.897], [-2.364, 1.749, -13.883], [-4.84, -2.006, -13.837], [-4.5, 2.009, -13.856], [-3.545, -0.161, -13.815], [-1.314, -0.448, -13.81], [-6.161, -3.796, -13.798], [-5.84, 0.041, -13.761], [-0.086, 0.136, -12.74], [-3.459, -1.568, -12.131], [-2.904, 2.983, -12.145], [-1.286, 6.569, -12.095], [-6.017, -1.592, -12.068], [-4.551, 0.738, -12.072], [-1.437, 0.878, -12.02], [-6.402, 3.463, -12.022], [-3.09, 5.285, -11.417], [-3.064, 3.6, -10.483], [-3.018, -1.818, -10.448], [-1.607, 6.174, -10.422], [-6.126, -1.774, -10.37], [-4.612, 0.886, -10.362], [-6.159, 3.539, -10.337], [-1.566, 0.929, -10.312], [-4.593, -0.894, -9.785], [-6.164, 1.759, -9.787], [-3.093, 1.794, -9.772], [-4.652, 4.402, -9.764], [-6.154, -3.548, -9.761], [-1.492, 4.414, -9.756], [-1.546, -0.834, -9.746], [-4.596, -0.897, -7.882], [-6.169, 1.761, -7.882], [-4.608, 4.438, -7.877], [-1.539, 4.435, -7.874], [-3.089, 1.8, -7.871], [-1.544, -0.888, -7.864], [-6.152, -3.549, -7.857], [-6.146, -0.008, -7.248], [-3.079, 0.011, -7.242], [-4.612, -2.667, -7.239], [-4.629, 2.661, -7.241], [-0.001, 0.001, -7.239], [-3.076, 5.327, -7.241], [-1.539, 2.662, -7.233], [-4.613, -2.665, -5.342], [-6.152, -0.004, -5.348], [-3.078, 0.005, -5.344], [-4.622, 2.664, -5.344], [-0.002, -0.001, -5.342], [-1.541, 2.665, -5.339], [-3.077, 5.328, -5.345], [-6.153, -3.553, -4.722], [-1.538, 4.441, -4.722], [-4.614, -0.889, -4.723], [-6.157, 1.774, -4.722], [-1.54, -0.887, -4.723], [-3.079, 1.779, -4.722], [-4.616, 4.44, -4.722], [-6.153, -3.553, -2.831], [-1.538, 4.441, -2.831], [-4.615, -0.888, -2.831], [-6.153, 1.776, -2.831], [-1.538, -0.888, -2.831], [-3.077, 1.776, -2.831], [-4.615, 4.441, -2.831], [-1.538, 0.888, -2.204], [-3.077, 3.553, -2.204], [-6.153, -1.776, -2.204], [-1.538, 6.217, -2.204], [-3.077, -1.776, -2.204], [-4.615, 0.888, -2.204], [-6.153, 3.553, -2.204], [-1.538, 0.888, -0.317], [-3.077, 3.553, -0.317], [-6.153, -1.776, -0.317], [-1.538, 6.217, -0.317], [-3.077, -1.776, -0.317], [-4.615, 0.888, -0.317], [-6.153, 3.553, -0.317], [-4.615, -2.664, 0.314], [-6.153, 0.0, 0.314], [-3.077, 0.0, 0.314], [-4.615, 2.664, 0.314], [0.0, 0.0, 0.314], [-1.538, 2.664, 0.314], [-3.077, 5.329, 0.314], [-4.615, -2.664, 2.206], [-6.153, 0.0, 2.206], [-3.077, 0.0, 2.206], [-4.615, 2.664, 2.206], [0.0, 0.0, 2.206], [-1.538, 2.664, 2.206], [-3.077, 5.329, 2.206], [-1.538, 0.888, 2.831], [-3.077, 3.553, 2.831], [-6.153, -1.776, 2.831], [-1.538, 6.217, 2.831], [-3.077, -1.776, 2.831], [-4.615, 0.888, 2.831], [-6.153, 3.553, 2.831], [-1.538, 0.889, 4.72], [-3.074, 3.554, 4.725], [-6.153, -1.775, 4.724], [-1.538, 6.216, 4.724], [-3.078, -1.775, 4.723], [-4.615, 0.889, 4.724], [-6.154, 3.552, 4.724], [-6.155, -3.552, 5.343], [-1.535, 4.441, 5.35], [-4.616, -0.886, 5.346], [-6.154, 1.775, 5.347], [-1.538, -0.887, 5.341], [-3.075, 1.776, 5.344], [-4.615, 4.441, 5.343], [-1.536, -0.885, 7.232], [-6.158, -3.551, 7.237], [-4.615, 4.442, 7.238], [-3.075, 1.774, 7.239], [-4.618, -0.886, 7.244], [-6.155, 1.775, 7.247], [-1.534, 4.442, 7.255], [-4.622, -2.666, 7.855], [-4.612, 2.662, 7.855], [-3.078, 5.339, 7.855], [-3.072, -0.005, 7.86], [-1.542, 7.998, 7.866], [-1.54, 2.66, 7.866], [-6.147, 0.004, 7.876], [-3.068, -0.012, 9.755], [-0.008, 0.012, 9.764], [-4.622, -2.67, 9.757], [-4.611, 2.659, 9.761], [-3.081, 5.346, 9.761], [-1.548, 2.656, 9.792], [-6.144, 0.005, 9.818], [-1.562, 4.444, 10.339], [-4.616, 4.441, 10.342], [-3.091, 1.737, 10.389], [-4.566, -0.907, 10.394], [-6.17, 1.828, 10.395], [-6.155, -3.566, 10.415], [-1.532, -0.861, 10.444], [-6.116, 0.019, 11.938], [-1.623, 2.735, 12.182], [-3.128, 5.318, 12.223], [-4.661, 4.456, 12.188], [-4.594, 2.714, 12.251], [-4.625, -2.704, 12.275], [-1.487, 4.523, 12.244], [-3.061, 1.747, 12.252], [-6.063, 1.736, 12.298], [-1.516, -0.951, 12.297], [-4.683, -0.935, 12.308], [-6.212, -3.483, 12.322], [-1.486, 0.714, 12.729], [-1.502, 6.463, 12.914], [-4.463, 0.74, 12.93], [-3.074, -1.22, 13.011], [-6.708, 3.236, 13.066], [-6.16, -1.735, 13.138], [-4.363, 4.315, 13.818], [-3.074, 2.242, 13.851], [-1.98, 4.282, 13.857], [-1.305, -0.455, 15.359], [-5.833, -0.074, 15.392], [-6.145, -3.98, 15.385], [-6.777, 2.003, 15.393], [-3.538, -0.229, 15.408], [-4.836, -2.122, 15.418], [-4.503, 1.775, 15.429], [-3.197, 3.627, 15.449], [-0.916, 3.401, 15.451], [-4.15, 5.717, 15.445], [-5.503, 3.819, 15.496], [-1.89, 5.53, 15.516], [-2.203, 1.539, 15.578], [-5.914, -1.346, 17.26], [-6.857, 0.697, 17.248], [-2.003, 4.176, 17.268], [-3.317, 2.325, 17.278], [-4.611, 0.48, 17.25], [-0.125, 0.074, 17.236], [-2.968, 6.226, 17.239], [-4.27, 4.385, 17.267], [-5.565, 2.53, 17.233], [-1.051, 2.128, 17.254], [-2.372, 0.266, 17.265], [-3.681, -1.562, 17.254], [-4.98, -3.406, 17.249], [-0.95, 3.423, 19.05], [-1.894, 5.474, 19.054], [-3.197, 3.628, 19.052], [-4.498, 1.783, 19.052], [-5.801, -0.06, 19.04], [-1.301, -0.475, 19.034], [-4.144, 5.675, 19.052], [-5.446, 3.83, 19.055], [-6.745, 1.989, 19.04], [-2.251, 1.575, 19.06], [-3.554, -0.269, 19.045], [-4.854, -2.115, 19.041], [-6.156, -3.959, 19.041], [-5.918, -1.363, 20.823], [-6.866, 0.686, 20.833], [-2.014, 4.17, 20.839], [-3.315, 2.325, 20.84], [-4.616, 0.482, 20.832], [-0.119, 0.07, 20.826], [-2.96, 6.221, 20.826], [-4.262, 4.374, 20.843], [-5.563, 2.53, 20.837], [-1.064, 2.12, 20.833], [-2.366, 0.276, 20.826], [-3.67, -1.568, 20.83], [-4.97, -3.415, 20.834], [-0.952, 3.419, 22.613], [-1.895, 5.464, 22.619], [-3.201, 3.628, 22.635], [-4.495, 1.78, 22.629], [-5.798, -0.067, 22.611], [-1.302, -0.478, 22.6], [-4.15, 5.669, 22.617], [-5.446, 3.823, 22.636], [-6.741, 1.977, 22.614], [-2.248, 1.583, 22.616], [-3.553, -0.271, 22.608], [-4.854, -2.119, 22.605], [-6.153, -3.96, 22.617], [-5.918, -1.368, 24.344], [-6.874, 0.658, 24.421], [-2.011, 4.151, 24.441], [-3.321, 2.322, 24.42], [-4.635, 0.476, 24.416], [-0.102, 0.049, 24.378], [-2.976, 6.205, 24.373], [-4.267, 4.373, 24.446], [-5.568, 2.531, 24.434], [-1.044, 2.12, 24.417], [-2.362, 0.292, 24.365], [-3.671, -1.553, 24.404], [-4.965, -3.41, 24.418]]}, "structure_relaxed_in_r2scan": {"lattice_angstrom": [[-1.538, 7.993, 0.0], [-6.153, -5.329, 0.0], [0.333, 3.805, 40.094]], "species": ["Be", "Be", "Be", "Be", "Be", "Be", "Be", "Be", "Be", "Be", "Be", "Be", "Be", "C", "Be", "Be", "Be", "Be", "Be", "Be", "Be", "Be", "C", "C", "C", "C", "C", "C", "C", "Si", "Si", "Si", "Si", "Si", "Si", "Si", "C", "C", "C", "C", "C", "C", "C", "Si", "Si", "Si", "Si", "Si", "Si", "Si", "C", "C", "C", "C", "C", "C", "C", "Si", "Si", "Si", "Si", "Si", "Si", "Si", "C", "C", "C", "C", "C", "C", "C", "Si", "Si", "Si", "Si", "Si", "Si", "Si", "C", "C", "C", "C", "C", "C", "C", "Si", "Si", "Si", "Si", "Si", "Si", "Si", "C", "C", "C", "C", "C", "C", "C", "Si", "Si", "Si", "Si", "Si", "Si", "Si", "C", "C", "C", "C", "C", "C", "C", "Si", "Si", "Si", "Si", "Si", "Si", "Si", "C", "C", "C", "C", "C", "C", "C", "Si", "Si", "Si", "Si", "Si", "Si", "Si", "C", "C", "C", "C", "C", "C", "C", "Si", "Si", "Si", "Si", "Si", "Si", "Si", "Be", "Be", "Be", "C", "Be", "Be", "C", "C", "C", "C", "C", "C", "Be", "Be", "Be", "Be", "Be", "Be", "Be", "Be", "Be", "Be", "Be", "Be", "Be", "Be", "Be", "Be", "Be", "Be", "Be", "Be", "Be", "Be", "Be", "Be", "Be", "Be", "Be", "Be", "Be", "Be", "Be", "Be", "Be", "Be", "Be", "Be", "Be", "Be", "Be", "Be", "Be", "Be", "Be", "Be", "Be", "Be", "Be", "Be", "Be", "Be", "Be", "Be", "Be", "Be", "Be", "Be", "Be", "Be", "Be", "Be", "Be", "Be", "Be", "Be", "Be", "Be", "Be", "Be", "Be", "Be", "Be", "Be", "Be", "Be", "Be", "Be", "Be", "Be", "Be", "Be", "Be", "Be", "Be", "Be", "Be", "Be", "Be"], "cartesian_positions_angstrom": [[-3.162, 3.74, -14.098], [-5.28, 4.036, -13.917], [-4.009, 5.741, -13.91], [-1.849, 5.423, -13.916], [-1.035, 3.449, -13.86], [-6.617, 2.117, -13.894], [-2.353, 1.713, -13.873], [-4.783, -2.033, -13.822], [-4.457, 2.001, -13.86], [-3.512, -0.178, -13.813], [-1.266, -0.462, -13.83], [-6.12, -3.804, -13.812], [-5.819, 0.01, -13.748], [-0.048, 0.141, -12.764], [-3.466, -1.685, -12.119], [-2.974, 3.086, -12.172], [-1.34, 6.585, -12.108], [-5.994, -1.598, -12.07], [-4.532, 0.784, -12.075], [-1.358, 0.881, -12.023], [-6.398, 3.485, -12.031], [-3.09, 5.317, -11.267], [-3.067, 3.606, -10.475], [-3.019, -1.821, -10.429], [-1.61, 6.18, -10.418], [-6.115, -1.776, -10.373], [-4.609, 0.886, -10.37], [-6.165, 3.534, -10.339], [-1.557, 0.931, -10.324], [-4.59, -0.89, -9.782], [-6.161, 1.759, -9.791], [-3.088, 1.795, -9.782], [-4.667, 4.393, -9.748], [-6.149, -3.548, -9.756], [-1.478, 4.408, -9.756], [-1.541, -0.818, -9.735], [-4.596, -0.894, -7.876], [-6.168, 1.761, -7.882], [-4.609, 4.436, -7.867], [-1.538, 4.438, -7.873], [-3.085, 1.799, -7.874], [-1.542, -0.884, -7.859], [-6.152, -3.545, -7.853], [-6.145, -0.007, -7.248], [-3.079, 0.013, -7.242], [-4.612, -2.664, -7.237], [-4.625, 2.657, -7.243], [0.003, 0.004, -7.24], [-3.075, 5.329, -7.243], [-1.539, 2.664, -7.236], [-4.611, -2.664, -5.34], [-6.152, -0.003, -5.346], [-3.076, 0.005, -5.344], [-4.62, 2.663, -5.344], [-0.001, -0.0, -5.342], [-1.54, 2.666, -5.34], [-3.076, 5.328, -5.345], [-6.153, -3.552, -4.723], [-1.538, 4.441, -4.722], [-4.613, -0.888, -4.723], [-6.155, 1.775, -4.723], [-1.539, -0.888, -4.724], [-3.078, 1.779, -4.722], [-4.615, 4.44, -4.722], [-6.153, -3.553, -2.831], [-1.538, 4.441, -2.831], [-4.615, -0.888, -2.831], [-6.153, 1.776, -2.831], [-1.538, -0.888, -2.831], [-3.077, 1.776, -2.831], [-4.615, 4.441, -2.831], [-1.538, 0.888, -2.204], [-3.077, 3.553, -2.204], [-6.153, -1.776, -2.204], [-1.538, 6.217, -2.204], [-3.077, -1.776, -2.204], [-4.615, 0.888, -2.204], [-6.153, 3.553, -2.204], [-1.538, 0.888, -0.317], [-3.077, 3.553, -0.317], [-6.153, -1.776, -0.317], [-1.538, 6.217, -0.317], [-3.077, -1.776, -0.317], [-4.615, 0.888, -0.317], [-6.153, 3.553, -0.317], [-4.615, -2.664, 0.314], [-6.153, 0.0, 0.314], [-3.077, 0.0, 0.314], [-4.615, 2.664, 0.314], [0.0, 0.0, 0.314], [-1.538, 2.664, 0.314], [-3.077, 5.329, 0.314], [-4.615, -2.664, 2.206], [-6.153, 0.0, 2.206], [-3.077, 0.0, 2.206], [-4.615, 2.664, 2.206], [0.0, 0.0, 2.206], [-1.538, 2.664, 2.206], [-3.077, 5.329, 2.206], [-1.538, 0.888, 2.831], [-3.077, 3.553, 2.831], [-6.153, -1.776, 2.831], [-1.538, 6.217, 2.831], [-3.077, -1.776, 2.831], [-4.615, 0.888, 2.831], [-6.153, 3.553, 2.831], [-1.541, 0.887, 4.721], [-3.077, 3.551, 4.725], [-6.156, -1.779, 4.724], [-1.541, 6.215, 4.723], [-3.08, -1.777, 4.724], [-4.618, 0.887, 4.723], [-6.154, 3.549, 4.724], [-6.156, -3.556, 5.345], [-1.538, 4.44, 5.35], [-4.62, -0.889, 5.347], [-6.157, 1.772, 5.349], [-1.541, -0.889, 5.345], [-3.079, 1.773, 5.345], [-4.617, 4.439, 5.345], [-1.542, -0.89, 7.234], [-6.161, -3.556, 7.236], [-4.62, 4.437, 7.237], [-3.08, 1.769, 7.236], [-4.623, -0.89, 7.242], [-6.158, 1.771, 7.244], [-1.538, 4.436, 7.247], [-4.625, -2.669, 7.86], [-4.616, 2.656, 7.86], [-3.081, 5.33, 7.858], [-3.079, -0.009, 7.869], [-1.546, 7.991, 7.873], [-1.546, 2.656, 7.867], [-6.154, -0.0, 7.878], [-3.074, -0.016, 9.758], [-0.013, 0.003, 9.762], [-4.626, -2.674, 9.756], [-4.615, 2.65, 9.753], [-3.085, 5.335, 9.749], [-1.553, 2.652, 9.77], [-6.154, 0.001, 9.8], [-1.567, 4.434, 10.354], [-4.617, 4.428, 10.358], [-3.09, 1.737, 10.403], [-4.582, -0.905, 10.402], [-6.174, 1.819, 10.408], [-6.168, -3.57, 10.417], [-1.539, -0.877, 10.447], [-6.126, 0.024, 12.031], [-1.632, 2.729, 12.274], [-3.126, 5.306, 12.291], [-4.656, 4.439, 12.194], [-4.583, 2.705, 12.343], [-4.618, -2.714, 12.258], [-1.493, 4.508, 12.242], [-3.057, 1.734, 12.26], [-6.066, 1.739, 12.301], [-1.526, -0.969, 12.29], [-4.688, -0.94, 12.312], [-6.22, -3.485, 12.313], [-1.482, 0.69, 12.736], [-1.512, 6.515, 12.942], [-4.434, 0.724, 12.948], [-3.083, -1.216, 13.018], [-6.73, 3.239, 13.058], [-6.144, -1.762, 13.126], [-4.44, 4.335, 13.833], [-3.039, 2.177, 13.872], [-1.947, 4.308, 13.864], [-1.284, -0.445, 15.39], [-5.824, -0.074, 15.388], [-6.128, -3.988, 15.424], [-6.774, 1.996, 15.394], [-3.528, -0.214, 15.362], [-4.821, -2.134, 15.387], [-4.51, 1.78, 15.393], [-3.199, 3.628, 15.443], [-0.899, 3.388, 15.42], [-4.138, 5.728, 15.422], [-5.505, 3.826, 15.52], [-1.876, 5.531, 15.513], [-2.178, 1.536, 15.598], [-5.9, -1.336, 17.236], [-6.842, 0.703, 17.248], [-1.986, 4.184, 17.27], [-3.302, 2.335, 17.281], [-4.59, 0.498, 17.233], [-0.111, 0.086, 17.244], [-2.949, 6.241, 17.234], [-4.252, 4.4, 17.274], [-5.556, 2.546, 17.241], [-1.036, 2.135, 17.259], [-2.358, 0.276, 17.265], [-3.667, -1.551, 17.241], [-4.956, -3.39, 17.253], [-0.937, 3.432, 19.037], [-1.884, 5.483, 19.052], [-3.189, 3.636, 19.047], [-4.491, 1.796, 19.045], [-5.793, -0.052, 19.032], [-1.295, -0.462, 19.036], [-4.133, 5.685, 19.047], [-5.443, 3.843, 19.056], [-6.742, 1.996, 19.034], [-2.238, 1.582, 19.063], [-3.546, -0.254, 19.04], [-4.84, -2.108, 19.029], [-6.14, -3.955, 19.042], [-5.896, -1.344, 20.813], [-6.841, 0.7, 20.83], [-1.989, 4.187, 20.831], [-3.299, 2.339, 20.836], [-4.6, 0.498, 20.83], [-0.102, 0.086, 20.825], [-2.938, 6.238, 20.819], [-4.242, 4.392, 20.834], [-5.553, 2.55, 20.833], [-1.045, 2.138, 20.83], [-2.348, 0.294, 20.825], [-3.652, -1.553, 20.829], [-4.95, -3.397, 20.833], [-0.935, 3.432, 22.612], [-1.885, 5.482, 22.62], [-3.189, 3.643, 22.627], [-4.482, 1.792, 22.631], [-5.787, -0.053, 22.606], [-1.296, -0.463, 22.59], [-4.129, 5.682, 22.615], [-5.428, 3.84, 22.631], [-6.735, 1.993, 22.612], [-2.234, 1.592, 22.618], [-3.539, -0.251, 22.613], [-4.834, -2.105, 22.603], [-6.135, -3.953, 22.614], [-5.892, -1.352, 24.348], [-6.848, 0.672, 24.424], [-1.977, 4.163, 24.442], [-3.303, 2.342, 24.427], [-4.613, 0.492, 24.426], [-0.071, 0.063, 24.369], [-2.948, 6.22, 24.368], [-4.241, 4.396, 24.438], [-5.559, 2.547, 24.434], [-1.01, 2.139, 24.425], [-2.339, 0.315, 24.367], [-3.655, -1.522, 24.412], [-4.934, -3.375, 24.426]]}}, {"contact_face": "(0001)", "contact_strains_percent": [-0.3, -0.3], "area_angstrom2": 57.4, "formula": "C64Be99Si56", "electron_barrier_eV": 0.46, "hole_barrier_eV": 2.45, "interface_energy_J_per_m2": 2.14, "rough_electron_barrier_at_the_opposite_face_eV": 2.95, "k_mesh": [4, 4, 1], "largest_force_eV_per_angstrom": 0.079, "relaxation_settled": true, "thickest_mixed_layer_angstrom": 0.8, "contact_atoms": 99, "contact_atoms_over_3.6_angstrom_from_the_semiconductors": 56, "structure_from_the_learned_potential": {"lattice_angstrom": [[-1.538, 7.993, 0.0], [-6.153, -5.329, 0.0], [2.62, -0.094, 35.927]], "species": ["Be", "Be", "Be", "Be", "Be", "Be", "Be", "Be", "Be", "Be", "Be", "Be", "Be", "C", "Be", "Be", "Be", "Be", "Be", "Be", "Be", "C", "C", "C", "C", "C", "C", "C", "Si", "Si", "Si", "Si", "Si", "Si", "Si", "C", "C", "C", "C", "C", "C", "C", "Si", "Si", "Si", "Si", "Si", "Si", "Si", "C", "C", "C", "C", "C", "C", "C", "Si", "Si", "Si", "Si", "Si", "Si", "Si", "C", "C", "C", "C", "C", "C", "C", "Si", "Si", "Si", "Si", "Si", "Si", "Si", "C", "C", "C", "C", "C", "C", "C", "Si", "Si", "Si", "Si", "Si", "Si", "Si", "C", "C", "C", "C", "C", "C", "C", "Si", "Si", "Si", "Si", "Si", "Si", "Si", "C", "C", "C", "C", "C", "C", "C", "Si", "Si", "Si", "Si", "Si", "Si", "Si", "C", "C", "C", "C", "C", "C", "C", "Si", "Si", "Si", "Si", "Si", "Si", "Si", "Be", "C", "C", "C", "C", "C", "C", "C", "Be", "Be", "Be", "Be", "Be", "Be", "Be", "Be", "Be", "Be", "Be", "Be", "Be", "Be", "Be", "Be", "Be", "Be", "Be", "Be", "Be", "Be", "Be", "Be", "Be", "Be", "Be", "Be", "Be", "Be", "Be", "Be", "Be", "Be", "Be", "Be", "Be", "Be", "Be", "Be", "Be", "Be", "Be", "Be", "Be", "Be", "Be", "Be", "Be", "Be", "Be", "Be", "Be", "Be", "Be", "Be", "Be", "Be", "Be", "Be", "Be", "Be", "Be", "Be", "Be", "Be", "Be", "Be", "Be", "Be", "Be", "Be", "Be", "Be", "Be", "Be", "Be", "Be"], "cartesian_positions_angstrom": [[-6.255, 3.358, -14.121], [-6.502, -1.124, -13.986], [-2.456, 0.958, -13.998], [-2.33, 3.181, -13.977], [-2.542, -1.304, -13.981], [-4.477, -0.111, -13.948], [-2.218, 5.426, -13.928], [-0.469, -0.346, -13.92], [-6.327, 1.141, -13.904], [-4.367, 2.269, -13.891], [-4.289, 4.427, -13.844], [-0.44, 1.911, -13.839], [-4.671, -2.44, -13.816], [-3.125, -0.14, -12.808], [-6.041, 3.861, -12.109], [-1.478, 6.271, -12.077], [-3.185, 3.632, -12.071], [-6.09, -1.952, -12.066], [-1.794, 0.693, -12.024], [-3.184, -1.676, -12.006], [-4.394, 0.696, -11.994], [-6.146, 3.569, -10.412], [-1.539, 6.223, -10.4], [-6.153, -1.78, -10.386], [-3.081, 3.553, -10.386], [-1.533, 0.886, -10.359], [-4.625, 0.893, -10.34], [-3.083, -1.801, -10.313], [-6.154, 1.791, -9.813], [-1.539, 4.442, -9.812], [-6.153, -3.56, -9.796], [-1.544, -0.893, -9.778], [-3.077, 1.776, -9.779], [-4.619, 4.434, -9.764], [-4.62, -0.891, -9.761], [-1.54, 4.442, -7.889], [-6.16, 1.784, -7.884], [-6.15, -3.552, -7.875], [-1.536, -0.892, -7.864], [-3.076, 1.778, -7.865], [-4.617, 4.43, -7.856], [-4.621, -0.888, -7.854], [-6.16, 0.006, -7.256], [-1.536, 2.666, -7.256], [-6.154, -5.328, -7.251], [-3.077, 5.324, -7.25], [-3.076, -0.001, -7.248], [-4.618, 2.658, -7.246], [-4.616, -2.667, -7.245], [-4.616, -2.666, -5.339], [-6.157, 0.002, -5.346], [-3.077, -0.0, -5.341], [-4.618, 2.661, -5.339], [-0.001, 0.001, -5.342], [-1.538, 2.666, -5.346], [-3.077, 5.327, -5.342], [-6.154, -3.552, -4.728], [-1.538, 4.441, -4.728], [-4.617, -0.888, -4.73], [-6.156, 1.776, -4.727], [-1.538, -0.889, -4.729], [-3.076, 1.776, -4.729], [-4.615, 4.439, -4.728], [-6.153, -3.553, -2.831], [-1.538, 4.441, -2.831], [-4.615, -0.888, -2.831], [-6.153, 1.776, -2.831], [-1.538, -0.888, -2.831], [-3.077, 1.776, -2.831], [-4.615, 4.441, -2.831], [-1.538, 0.888, -2.204], [-3.077, 3.553, -2.204], [-6.153, -1.776, -2.204], [-1.538, 6.217, -2.204], [-3.077, -1.776, -2.204], [-4.615, 0.888, -2.204], [-6.153, 3.553, -2.204], [-1.538, 0.888, -0.317], [-3.077, 3.553, -0.317], [-6.153, -1.776, -0.317], [-1.538, 6.217, -0.317], [-3.077, -1.776, -0.317], [-4.615, 0.888, -0.317], [-6.153, 3.553, -0.317], [-4.615, -2.664, 0.314], [-6.153, 0.0, 0.314], [-3.077, 0.0, 0.314], [-4.615, 2.664, 0.314], [0.0, 0.0, 0.314], [-1.538, 2.664, 0.314], [-3.077, 5.329, 0.314], [-4.615, -2.664, 2.206], [-6.153, 0.0, 2.206], [-3.077, 0.0, 2.206], [-4.615, 2.664, 2.206], [0.0, 0.0, 2.206], [-1.538, 2.664, 2.206], [-3.077, 5.329, 2.206], [-1.538, 0.888, 2.831], [-3.077, 3.553, 2.831], [-6.153, -1.776, 2.831], [-1.538, 6.217, 2.831], [-3.077, -1.776, 2.831], [-4.615, 0.888, 2.831], [-6.153, 3.553, 2.831], [-1.542, 0.886, 4.732], [-3.075, 3.55, 4.737], [-6.156, -1.772, 4.718], [-1.539, 6.213, 4.717], [-3.077, -1.775, 4.726], [-4.61, 0.893, 4.723], [-6.153, 3.554, 4.719], [-6.154, -3.55, 5.334], [-1.536, 4.443, 5.351], [-4.621, -0.882, 5.339], [-6.156, 1.774, 5.331], [-1.532, -0.896, 5.35], [-3.076, 1.774, 5.36], [-4.616, 4.443, 5.351], [-6.161, 1.771, 7.206], [-4.631, -0.874, 7.222], [-6.151, -3.545, 7.217], [-4.624, 4.449, 7.244], [-1.516, -0.906, 7.25], [-1.533, 4.446, 7.261], [-3.076, 1.771, 7.302], [-1.502, 2.68, 7.845], [-3.07, -0.07, 7.842], [-4.672, 2.675, 7.85], [-4.629, -2.631, 7.868], [-7.662, 2.678, 7.866], [-6.15, 0.024, 7.905], [-3.083, 5.31, 7.901], [-3.078, 1.769, 9.379], [-4.627, -2.611, 9.726], [-3.065, -0.003, 9.712], [-7.518, 2.785, 9.768], [-1.597, 2.596, 9.754], [-4.623, 2.529, 9.766], [-3.026, 5.289, 9.802], [-6.238, 0.1, 9.844], [-3.114, -1.84, 9.899], [-6.109, -3.392, 9.969], [-1.661, 6.404, 9.957], [-5.863, 3.715, 9.945], [-1.454, 4.356, 10.073], [-4.638, 0.736, 10.071], [-1.449, 0.576, 10.219], [-3.446, 3.622, 10.47], [-6.142, 1.872, 10.608], [-5.336, -1.281, 10.609], [-3.068, -0.229, 11.401], [-1.667, 2.423, 11.425], [-3.237, 5.702, 11.436], [-0.566, -0.293, 12.826], [-4.556, -2.295, 12.892], [-4.321, 2.195, 12.87], [-6.475, -1.128, 12.944], [-2.41, 1.008, 13.003], [-6.208, 3.404, 12.97], [-4.475, -0.067, 12.975], [-4.206, 4.46, 13.005], [-6.348, 1.208, 13.016], [-6.538, -3.334, 13.048], [-2.541, -1.317, 13.088], [-2.354, 3.302, 13.081], [-2.146, 5.488, 13.161], [-5.749, 0.015, 14.774], [-5.862, -2.24, 14.813], [-5.981, -4.504, 14.78], [-1.481, 6.594, 14.834], [-1.593, 4.311, 14.841], [-1.727, 2.057, 14.841], [-1.834, -0.185, 14.812], [-3.495, 5.541, 14.864], [-3.631, 3.29, 14.809], [-3.741, 1.04, 14.798], [-3.863, -1.218, 14.817], [-5.515, 4.527, 14.779], [-5.627, 2.274, 14.812], [-6.45, -1.077, 16.604], [-6.576, -3.331, 16.61], [-0.538, -0.253, 16.575], [-2.199, 5.48, 16.635], [-2.318, 3.225, 16.612], [-2.438, 0.973, 16.613], [-2.556, -1.284, 16.617], [-4.212, 4.454, 16.614], [-4.331, 2.198, 16.586], [-4.446, -0.056, 16.604], [-4.565, -2.312, 16.591], [-6.219, 3.428, 16.607], [-6.335, 1.174, 16.608], [-5.744, 0.014, 18.392], [-5.869, -2.238, 18.393], [-5.985, -4.494, 18.372], [-1.486, 6.574, 18.385], [-1.606, 4.325, 18.405], [-1.724, 2.066, 18.398], [-1.846, -0.192, 18.376], [-3.502, 5.549, 18.416], [-3.621, 3.292, 18.381], [-3.732, 1.033, 18.388], [-3.857, -1.221, 18.394], [-5.518, 4.519, 18.395], [-5.63, 2.265, 18.391], [-6.47, -1.07, 20.193], [-6.585, -3.337, 20.187], [-0.546, -0.256, 20.094], [-2.228, 5.484, 20.224], [-2.306, 3.246, 20.169], [-2.421, 0.987, 20.204], [-2.545, -1.279, 20.199], [-4.234, 4.463, 20.183], [-4.319, 2.174, 20.155], [-4.443, -0.059, 20.193], [-4.575, -2.322, 20.188], [-6.208, 3.405, 20.199], [-6.347, 1.176, 20.192]]}, "structure_relaxed_in_r2scan": {"lattice_angstrom": [[-1.538, 7.993, 0.0], [-6.153, -5.329, 0.0], [2.606, -0.143, 35.963]], "species": ["Be", "Be", "Be", "Be", "Be", "Be", "Be", "Be", "Be", "Be", "Be", "Be", "Be", "C", "Be", "Be", "Be", "Be", "Be", "Be", "Be", "C", "C", "C", "C", "C", "C", "C", "Si", "Si", "Si", "Si", "Si", "Si", "Si", "C", "C", "C", "C", "C", "C", "C", "Si", "Si", "Si", "Si", "Si", "Si", "Si", "C", "C", "C", "C", "C", "C", "C", "Si", "Si", "Si", "Si", "Si", "Si", "Si", "C", "C", "C", "C", "C", "C", "C", "Si", "Si", "Si", "Si", "Si", "Si", "Si", "C", "C", "C", "C", "C", "C", "C", "Si", "Si", "Si", "Si", "Si", "Si", "Si", "C", "C", "C", "C", "C", "C", "C", "Si", "Si", "Si", "Si", "Si", "Si", "Si", "C", "C", "C", "C", "C", "C", "C", "Si", "Si", "Si", "Si", "Si", "Si", "Si", "C", "C", "C", "C", "C", "C", "C", "Si", "Si", "Si", "Si", "Si", "Si", "Si", "Be", "C", "C", "C", "C", "C", "C", "C", "Be", "Be", "Be", "Be", "Be", "Be", "Be", "Be", "Be", "Be", "Be", "Be", "Be", "Be", "Be", "Be", "Be", "Be", "Be", "Be", "Be", "Be", "Be", "Be", "Be", "Be", "Be", "Be", "Be", "Be", "Be", "Be", "Be", "Be", "Be", "Be", "Be", "Be", "Be", "Be", "Be", "Be", "Be", "Be", "Be", "Be", "Be", "Be", "Be", "Be", "Be", "Be", "Be", "Be", "Be", "Be", "Be", "Be", "Be", "Be", "Be", "Be", "Be", "Be", "Be", "Be", "Be", "Be", "Be", "Be", "Be", "Be", "Be", "Be", "Be", "Be", "Be", "Be"], "cartesian_positions_angstrom": [[-6.259, 3.406, -14.139], [-6.477, -1.083, -13.97], [-2.439, 1.006, -13.982], [-2.331, 3.24, -13.961], [-2.546, -1.286, -13.972], [-4.473, -0.089, -13.945], [-2.195, 5.478, -13.946], [-0.442, -0.319, -13.928], [-6.298, 1.194, -13.885], [-4.371, 2.336, -13.877], [-4.278, 4.489, -13.848], [-0.43, 1.926, -13.844], [-4.671, -2.412, -13.894], [-3.125, -0.096, -12.817], [-6.032, 3.606, -12.101], [-1.425, 6.222, -12.06], [-3.205, 3.622, -12.048], [-6.204, -1.952, -12.051], [-1.82, 0.683, -11.994], [-3.151, -1.576, -11.971], [-4.386, 0.719, -11.983], [-6.147, 3.549, -10.413], [-1.541, 6.214, -10.393], [-6.154, -1.791, -10.391], [-3.084, 3.544, -10.382], [-1.535, 0.879, -10.349], [-4.624, 0.883, -10.332], [-3.087, -1.801, -10.315], [-6.153, 1.776, -9.788], [-1.542, 4.434, -9.797], [-6.151, -3.57, -9.789], [-1.541, -0.899, -9.761], [-3.079, 1.769, -9.759], [-4.622, 4.428, -9.763], [-4.623, -0.899, -9.751], [-1.539, 4.435, -7.884], [-6.16, 1.778, -7.876], [-6.149, -3.559, -7.878], [-1.538, -0.898, -7.86], [-3.076, 1.773, -7.859], [-4.617, 4.426, -7.861], [-4.623, -0.895, -7.855], [-6.16, 0.0, -7.252], [-1.534, 2.661, -7.253], [-6.154, -5.331, -7.247], [-3.078, 5.319, -7.249], [-3.078, -0.005, -7.246], [-4.619, 2.657, -7.243], [-4.617, -2.673, -7.244], [-4.615, -2.668, -5.34], [-6.156, -0.001, -5.345], [-3.077, -0.004, -5.342], [-4.617, 2.659, -5.339], [-0.001, -0.001, -5.342], [-1.537, 2.663, -5.346], [-3.077, 5.324, -5.343], [-6.154, -3.555, -4.729], [-1.539, 4.438, -4.73], [-4.617, -0.89, -4.731], [-6.155, 1.774, -4.728], [-1.538, -0.892, -4.73], [-3.076, 1.774, -4.73], [-4.615, 4.437, -4.729], [-6.153, -3.553, -2.831], [-1.538, 4.441, -2.831], [-4.615, -0.888, -2.831], [-6.153, 1.776, -2.831], [-1.538, -0.888, -2.831], [-3.077, 1.776, -2.831], [-4.615, 4.441, -2.831], [-1.538, 0.888, -2.204], [-3.077, 3.553, -2.204], [-6.153, -1.776, -2.204], [-1.538, 6.217, -2.204], [-3.077, -1.776, -2.204], [-4.615, 0.888, -2.204], [-6.153, 3.553, -2.204], [-1.538, 0.888, -0.317], [-3.077, 3.553, -0.317], [-6.153, -1.776, -0.317], [-1.538, 6.217, -0.317], [-3.077, -1.776, -0.317], [-4.615, 0.888, -0.317], [-6.153, 3.553, -0.317], [-4.615, -2.664, 0.314], [-6.153, 0.0, 0.314], [-3.077, 0.0, 0.314], [-4.615, 2.664, 0.314], [0.0, 0.0, 0.314], [-1.538, 2.664, 0.314], [-3.077, 5.329, 0.314], [-4.615, -2.664, 2.206], [-6.153, 0.0, 2.206], [-3.077, 0.0, 2.206], [-4.615, 2.664, 2.206], [0.0, 0.0, 2.206], [-1.538, 2.664, 2.206], [-3.077, 5.329, 2.206], [-1.538, 0.888, 2.831], [-3.077, 3.553, 2.831], [-6.153, -1.776, 2.831], [-1.538, 6.217, 2.831], [-3.077, -1.776, 2.831], [-4.615, 0.888, 2.831], [-6.153, 3.553, 2.831], [-1.54, 0.889, 4.739], [-3.074, 3.552, 4.742], [-6.154, -1.771, 4.726], [-1.537, 6.216, 4.725], [-3.075, -1.772, 4.734], [-4.61, 0.896, 4.729], [-6.151, 3.556, 4.728], [-6.151, -3.547, 5.334], [-1.534, 4.446, 5.349], [-4.618, -0.878, 5.338], [-6.154, 1.777, 5.334], [-1.529, -0.893, 5.349], [-3.076, 1.777, 5.356], [-4.614, 4.446, 5.35], [-6.159, 1.777, 7.213], [-4.623, -0.863, 7.224], [-6.146, -3.54, 7.224], [-4.621, 4.452, 7.248], [-1.509, -0.902, 7.254], [-1.531, 4.451, 7.261], [-3.072, 1.774, 7.302], [-1.498, 2.686, 7.843], [-3.061, -0.067, 7.848], [-4.67, 2.679, 7.856], [-4.622, -2.619, 7.869], [-7.658, 2.683, 7.878], [-6.146, 0.028, 7.907], [-3.081, 5.314, 7.904], [-3.081, 1.772, 9.395], [-4.618, -2.595, 9.717], [-3.048, 0.008, 9.716], [-7.527, 2.8, 9.779], [-1.592, 2.6, 9.748], [-4.612, 2.534, 9.762], [-3.023, 5.284, 9.808], [-6.24, 0.104, 9.839], [-3.103, -1.82, 9.922], [-6.092, -3.393, 9.942], [-1.678, 6.413, 9.992], [-5.824, 3.75, 9.992], [-1.443, 4.36, 10.067], [-4.632, 0.732, 10.105], [-1.455, 0.619, 10.232], [-3.427, 3.622, 10.441], [-6.148, 1.882, 10.544], [-5.355, -1.278, 10.586], [-3.079, -0.218, 11.385], [-1.576, 2.498, 11.42], [-3.222, 5.642, 11.443], [-0.553, -0.302, 12.88], [-4.572, -2.322, 12.923], [-4.349, 2.178, 12.918], [-6.484, -1.147, 12.916], [-2.408, 1.014, 12.966], [-6.213, 3.395, 12.952], [-4.486, -0.072, 12.948], [-4.231, 4.44, 12.993], [-6.361, 1.194, 12.968], [-6.541, -3.345, 13.048], [-2.549, -1.325, 13.065], [-2.372, 3.305, 13.061], [-2.135, 5.495, 13.161], [-5.76, 0.001, 14.767], [-5.872, -2.25, 14.806], [-5.979, -4.515, 14.779], [-1.486, 6.579, 14.831], [-1.603, 4.294, 14.831], [-1.733, 2.041, 14.836], [-1.839, -0.194, 14.8], [-3.5, 5.528, 14.857], [-3.64, 3.264, 14.79], [-3.753, 1.021, 14.792], [-3.877, -1.234, 14.794], [-5.521, 4.501, 14.792], [-5.642, 2.252, 14.806], [-6.458, -1.085, 16.594], [-6.582, -3.335, 16.612], [-0.544, -0.255, 16.578], [-2.2, 5.48, 16.634], [-2.328, 3.223, 16.61], [-2.451, 0.97, 16.601], [-2.554, -1.287, 16.608], [-4.219, 4.448, 16.608], [-4.336, 2.192, 16.591], [-4.456, -0.053, 16.598], [-4.569, -2.314, 16.595], [-6.226, 3.427, 16.603], [-6.345, 1.174, 16.603], [-5.741, 0.004, 18.389], [-5.873, -2.248, 18.4], [-5.984, -4.506, 18.381], [-1.495, 6.562, 18.402], [-1.608, 4.311, 18.41], [-1.731, 2.052, 18.408], [-1.846, -0.202, 18.394], [-3.505, 5.534, 18.414], [-3.625, 3.279, 18.387], [-3.736, 1.019, 18.401], [-3.87, -1.229, 18.394], [-5.52, 4.506, 18.407], [-5.635, 2.256, 18.402], [-6.464, -1.064, 20.206], [-6.588, -3.332, 20.218], [-0.544, -0.258, 20.122], [-2.235, 5.495, 20.231], [-2.305, 3.248, 20.188], [-2.419, 0.992, 20.219], [-2.547, -1.277, 20.215], [-4.243, 4.456, 20.187], [-4.316, 2.168, 20.168], [-4.443, -0.046, 20.209], [-4.572, -2.325, 20.206], [-6.209, 3.397, 20.219], [-6.35, 1.173, 20.21]]}}, {"contact_face": "(0001)", "contact_strains_percent": [2.7, 2.7], "area_angstrom2": 32.8, "formula": "C36Be61Si32", "electron_barrier_eV": 0.18, "hole_barrier_eV": 2.73, "interface_energy_J_per_m2": 2.32, "rough_electron_barrier_at_the_opposite_face_eV": 3.02, "k_mesh": [6, 6, 1], "largest_force_eV_per_angstrom": 0.044, "relaxation_settled": true, "thickest_mixed_layer_angstrom": 0.9, "contact_atoms": 61, "contact_atoms_over_3.6_angstrom_from_the_semiconductors": 35, "structure_from_the_learned_potential": {"lattice_angstrom": [[6.153, 0.0, 0.0], [-3.077, 5.329, 0.0], [-3.736, 1.903, 37.338]], "species": ["Be", "Be", "Be", "Be", "Be", "Be", "Be", "C", "Be", "Be", "Be", "Be", "C", "C", "C", "C", "Si", "Si", "Si", "Si", "C", "C", "C", "C", "Si", "Si", "Si", "Si", "C", "C", "C", "C", "Si", "Si", "Si", "Si", "C", "C", "C", "C", "Si", "Si", "Si", "Si", "C", "C", "C", "C", "Si", "Si", "Si", "Si", "C", "C", "C", "C", "Si", "Si", "Si", "Si", "C", "C", "C", "C", "Si", "Si", "Si", "Si", "C", "C", "C", "C", "Si", "Si", "Si", "Si", "Be", "Be", "Be", "C", "C", "C", "Be", "Be", "Be", "Be", "Be", "Be", "Be", "Be", "Be", "Be", "Be", "Be", "Be", "Be", "Be", "Be", "Be", "Be", "Be", "Be", "Be", "Be", "Be", "Be", "Be", "Be", "Be", "Be", "Be", "Be", "Be", "Be", "Be", "Be", "Be", "Be", "Be", "Be", "Be", "Be", "Be", "Be", "Be", "Be", "Be", "Be", "Be"], "cartesian_positions_angstrom": [[3.536, 4.08, -14.058], [0.837, 1.026, -14.053], [4.833, 0.208, -14.054], [1.255, 3.231, -13.99], [-0.367, 4.801, -13.99], [-0.916, 2.61, -13.989], [3.07, 1.772, -13.849], [3.072, 5.321, -12.877], [-0.001, 3.54, -12.111], [4.854, 0.812, -12.03], [1.349, 0.712, -12.029], [3.019, 3.791, -12.03], [-0.001, 3.552, -10.409], [1.55, 0.886, -10.357], [4.609, 0.9, -10.357], [3.068, 3.541, -10.356], [3.075, 1.775, -9.798], [1.534, 4.445, -9.787], [0.003, 1.776, -9.786], [-1.543, 4.435, -9.786], [-0.0, 1.78, -7.869], [-1.538, 4.436, -7.869], [1.532, 4.439, -7.87], [3.074, 1.775, -7.868], [-0.002, -0.001, -7.257], [4.611, 2.661, -7.249], [3.073, 0.001, -7.25], [1.539, 2.663, -7.25], [-0.002, -0.0, -5.345], [4.614, 2.664, -5.34], [3.075, -0.0, -5.341], [1.537, 2.665, -5.341], [1.537, 4.441, -4.729], [3.075, 1.776, -4.728], [-1.54, 4.44, -4.729], [-0.001, 1.776, -4.729], [1.538, 4.441, -2.831], [3.077, 1.776, -2.831], [-1.538, 4.441, -2.831], [0.0, 1.776, -2.831], [0.0, 3.553, -2.204], [1.538, 0.888, -2.204], [3.077, 3.553, -2.204], [4.615, 0.888, -2.204], [0.0, 3.553, -0.317], [1.538, 0.888, -0.317], [3.077, 3.553, -0.317], [4.615, 0.888, -0.317], [0.0, 0.0, 0.314], [4.615, 2.664, 0.314], [3.077, 0.0, 0.314], [1.538, 2.664, 0.314], [0.0, 0.0, 2.206], [4.615, 2.664, 2.206], [3.077, 0.0, 2.206], [1.538, 2.664, 2.206], [0.0, 3.553, 2.831], [1.538, 0.888, 2.831], [3.077, 3.553, 2.831], [4.615, 0.888, 2.831], [0.001, 3.554, 4.728], [1.539, 0.889, 4.732], [3.077, 3.555, 4.728], [4.614, 0.889, 4.728], [1.539, 4.442, 5.35], [3.077, 1.78, 5.341], [-1.537, 4.441, 5.341], [-0.002, 1.776, 5.339], [1.538, 4.44, 7.244], [0.005, 1.768, 7.25], [-1.535, 4.451, 7.256], [3.066, 1.778, 7.255], [-1.537, 2.663, 7.779], [0.023, 5.324, 7.895], [3.059, 5.316, 7.898], [1.528, 2.685, 7.9], [3.162, 1.841, 9.756], [-1.521, 4.33, 9.745], [-0.092, 1.809, 9.815], [3.029, 0.044, 9.768], [1.521, 2.592, 9.776], [0.07, 0.016, 9.773], [1.551, 0.876, 10.509], [2.632, 3.802, 10.626], [4.618, 0.371, 10.625], [0.444, 3.813, 10.627], [4.61, 2.667, 11.088], [-2.373, 5.196, 12.532], [1.086, 2.118, 12.529], [2.835, 0.661, 12.538], [1.541, 4.437, 12.611], [5.047, 1.37, 12.65], [-0.632, 3.679, 12.657], [3.281, 2.931, 12.655], [2.859, 4.208, 14.399], [-1.104, 4.948, 14.394], [0.225, 1.139, 14.39], [4.615, 2.66, 14.415], [4.151, 0.368, 14.399], [2.415, 1.894, 14.391], [0.679, 3.406, 14.399], [3.294, 2.914, 16.187], [-0.66, 3.674, 16.192], [-2.421, 5.198, 16.183], [5.052, 1.389, 16.189], [1.536, 4.435, 16.192], [2.855, 0.626, 16.182], [1.098, 2.152, 16.18], [2.853, 4.181, 17.969], [-1.102, 4.942, 17.973], [0.216, 1.136, 17.97], [4.611, 2.659, 17.975], [4.172, 0.376, 17.969], [2.414, 1.898, 17.96], [0.655, 3.42, 17.972], [3.298, 2.915, 19.744], [-0.664, 3.672, 19.763], [-2.421, 5.191, 19.755], [5.053, 1.392, 19.756], [1.53, 4.435, 19.755], [2.852, 0.621, 19.742], [1.088, 2.154, 19.742], [2.817, 4.17, 21.543], [-1.112, 4.93, 21.566], [0.239, 1.114, 21.542], [4.62, 2.659, 21.568], [4.174, 0.407, 21.542], [2.411, 1.897, 21.441], [0.644, 3.429, 21.566]]}, "structure_relaxed_in_r2scan": {"lattice_angstrom": [[6.153, 0.0, 0.0], [-3.077, 5.329, 0.0], [-3.743, 1.91, 37.364]], "species": ["Be", "Be", "Be", "Be", "Be", "Be", "Be", "C", "Be", "Be", "Be", "Be", "C", "C", "C", "C", "Si", "Si", "Si", "Si", "C", "C", "C", "C", "Si", "Si", "Si", "Si", "C", "C", "C", "C", "Si", "Si", "Si", "Si", "C", "C", "C", "C", "Si", "Si", "Si", "Si", "C", "C", "C", "C", "Si", "Si", "Si", "Si", "C", "C", "C", "C", "Si", "Si", "Si", "Si", "C", "C", "C", "C", "Si", "Si", "Si", "Si", "C", "C", "C", "C", "Si", "Si", "Si", "Si", "Be", "Be", "Be", "C", "C", "C", "Be", "Be", "Be", "Be", "Be", "Be", "Be", "Be", "Be", "Be", "Be", "Be", "Be", "Be", "Be", "Be", "Be", "Be", "Be", "Be", "Be", "Be", "Be", "Be", "Be", "Be", "Be", "Be", "Be", "Be", "Be", "Be", "Be", "Be", "Be", "Be", "Be", "Be", "Be", "Be", "Be", "Be", "Be", "Be", "Be", "Be", "Be"], "cartesian_positions_angstrom": [[3.547, 4.073, -14.042], [0.851, 1.026, -14.049], [4.83, 0.218, -14.05], [1.259, 3.225, -14.006], [-0.346, 4.795, -14.008], [-0.908, 2.627, -14.008], [3.076, 1.777, -13.855], [3.069, 5.328, -12.887], [0.001, 3.55, -12.093], [4.888, 0.807, -12.006], [1.321, 0.686, -12.003], [2.996, 3.834, -12.002], [-0.002, 3.552, -10.407], [1.546, 0.883, -10.352], [4.611, 0.898, -10.352], [3.066, 3.545, -10.352], [3.074, 1.775, -9.787], [1.534, 4.445, -9.769], [0.004, 1.775, -9.77], [-1.543, 4.435, -9.77], [0.001, 1.78, -7.864], [-1.537, 4.435, -7.865], [1.531, 4.44, -7.864], [3.075, 1.775, -7.868], [-0.001, -0.001, -7.253], [4.611, 2.66, -7.247], [3.074, 0.003, -7.247], [1.541, 2.663, -7.248], [-0.001, -0.0, -5.344], [4.614, 2.663, -5.34], [3.075, -0.0, -5.339], [1.538, 2.664, -5.34], [1.537, 4.44, -4.731], [3.076, 1.776, -4.73], [-1.539, 4.44, -4.731], [-0.0, 1.776, -4.731], [1.538, 4.441, -2.831], [3.077, 1.776, -2.831], [-1.538, 4.441, -2.831], [0.0, 1.776, -2.831], [0.0, 3.553, -2.204], [1.538, 0.888, -2.204], [3.077, 3.553, -2.204], [4.615, 0.888, -2.204], [0.0, 3.553, -0.317], [1.538, 0.888, -0.317], [3.077, 3.553, -0.317], [4.615, 0.888, -0.317], [0.0, 0.0, 0.314], [4.615, 2.664, 0.314], [3.077, 0.0, 0.314], [1.538, 2.664, 0.314], [0.0, 0.0, 2.206], [4.615, 2.664, 2.206], [3.077, 0.0, 2.206], [1.538, 2.664, 2.206], [0.0, 3.553, 2.831], [1.538, 0.888, 2.831], [3.077, 3.553, 2.831], [4.615, 0.888, 2.831], [0.002, 3.549, 4.732], [1.538, 0.887, 4.737], [3.077, 3.552, 4.732], [4.614, 0.885, 4.732], [1.538, 4.438, 5.356], [3.078, 1.778, 5.342], [-1.536, 4.436, 5.341], [-0.004, 1.773, 5.342], [1.539, 4.437, 7.248], [0.005, 1.761, 7.252], [-1.531, 4.446, 7.248], [3.066, 1.774, 7.252], [-1.538, 2.662, 7.797], [0.02, 5.322, 7.9], [3.067, 5.305, 7.9], [1.53, 2.68, 7.899], [3.123, 1.813, 9.786], [-1.518, 4.37, 9.814], [-0.064, 1.785, 9.781], [3.03, 0.043, 9.76], [1.518, 2.593, 9.759], [0.067, 0.007, 9.761], [1.536, 0.886, 10.549], [2.619, 3.797, 10.591], [4.622, 0.362, 10.593], [0.446, 3.812, 10.592], [4.615, 2.651, 11.0], [-2.376, 5.236, 12.6], [1.102, 2.113, 12.593], [2.815, 0.649, 12.598], [1.533, 4.439, 12.59], [5.05, 1.368, 12.606], [-0.65, 3.686, 12.597], [3.281, 2.926, 12.603], [2.853, 4.204, 14.394], [-1.108, 4.956, 14.399], [0.229, 1.148, 14.402], [4.612, 2.663, 14.385], [4.161, 0.373, 14.394], [2.409, 1.888, 14.397], [0.671, 3.418, 14.394], [3.29, 2.914, 16.173], [-0.664, 3.682, 16.17], [-2.417, 5.202, 16.185], [5.053, 1.392, 16.173], [1.534, 4.439, 16.189], [2.854, 0.633, 16.185], [1.095, 2.156, 16.182], [2.852, 4.191, 17.971], [-1.1, 4.95, 17.97], [0.219, 1.138, 17.973], [4.612, 2.667, 17.959], [4.173, 0.384, 17.969], [2.41, 1.906, 17.952], [0.657, 3.422, 17.968], [3.296, 2.921, 19.748], [-0.665, 3.682, 19.759], [-2.422, 5.202, 19.758], [5.052, 1.395, 19.753], [1.53, 4.44, 19.761], [2.852, 0.628, 19.752], [1.086, 2.161, 19.746], [2.816, 4.183, 21.561], [-1.103, 4.937, 21.575], [0.24, 1.117, 21.561], [4.622, 2.675, 21.568], [4.182, 0.424, 21.558], [2.407, 1.911, 21.45], [0.642, 3.434, 21.57]]}}], "notes_on_the_results": {"notes": ["the search could add or remove atoms at the chemical potentials given, as if from a reservoir, and the interface energy includes what that gained; had the two crystals been their only source, with pure elements left over, the same cells would give 2.51 J/m², or less if those elements reacted in turn"]}, "run_times": ["structure search with the learned potential PET-MAD, 3 runs (129 to 247 atoms): 881 to 1,811 s each on 16 vCPUs (AMD EPYC).", "r²SCAN relaxation in our DFT code, 3 runs (129 to 247 atoms): 70 to 222 s each on 16 vCPUs (AMD EPYC).", "r²SCAN single point in our DFT code (247 atoms): 784 s on 16 vCPUs (AMD EPYC).", "r²SCAN single point in our DFT code, 2 runs (129 to 219 atoms): 95 to 128 s each on 16 vCPUs (AMD EPYC)."]}